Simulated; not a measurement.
{"formula": "Sc2Pd2Ge", "space_group": "C2/c", "property": "Bader charges", "method": {"name": "r²SCAN, with Bader's analysis of the density", "program": "our DFT code", "known_error": "In our tests on over 100 crystals, our DFT code's and VASP's mean charges of an element differed by 0.01 e in the median, and by about 0.3 e at most, in perchlorates, where our DFT code's match a calculation with all the electrons."}, "notes": ["A Bader charge is not an oxidation state: in a salt it's usually smaller, and in an alloy it also counts how the atoms share the space.", "Our own script averages the atoms' charges, and gives any maximum of the density on a bond between two like atoms of a non-metal or metalloid to those atoms.", "Electrons between the atoms, as in an electride, count as an atom's unless the density has a maximum there."], "structure": {"cell": {"a": 9.147, "b": 5.829, "c": 7.054, "beta": 110.22}, "sites": [["Sc", "8f", 0.1649, 0.11, 0.1583], ["Pd", "8f", 0.1142, 0.373, 0.4623], ["Ge", "4e", 0, 0.7342, 0.25]], "relaxed_in": "r²SCAN", "starting_structure": "a calculated one from the Alexandria database"}, "values": {"mean_charges_e": {"Sc": 1.59, "Pd": -1.08, "Ge": -1.02}, "mean_basin_volumes_Å3": {"Sc": 11.3, "Pd": 21.6, "Ge": 22.4}}, "ground_state": {"method": "r²SCAN", "program": "our DFT code", "energy_above_hull_meV_per_atom": 40, "magnetic_order": "none"}, "run_times": {"this_property": ["Our DFT code, r²SCAN single point with Bader charges (10 atoms, 567 k-points): 17 s on 16 vCPUs (AMD EPYC)."]}}